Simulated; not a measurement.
{"formula": "NaLaMgPoO6", "space_group": "P2_1/m", "property": "relaxed structure and formation energy", "method": {"name": "r²SCAN", "program": "our DFT code", "known_error": "On oxides and halides in our tests, it missed measured formation enthalpies by 0.07 eV per atom and volumes by 1% on average."}, "notes": ["A learned potential took the relaxation's first steps, and DFT finished it. No distortion of lower symmetry was looked for, except any that an order of spins or orbitals brings, so the crystal may be unstable against one.", "The values with spin–orbit coupling rest on a further run, with no atom moved. All the others leave it out. In our tests on six compounds, our DFT code and VASP differed by 0.01 eV per atom on average in the coupling's effect on the formation energy.", "The hull is built from a list of measured and predicted phases of these elements, in the same method. Most of those were relaxed by a learned potential and then loosely by DFT, which in a few left the potential's cell as it was.", "Without spin–orbit coupling, which lowers free atoms of Tl, Pb, Bi and Po, the cohesive energy is too high.", "The density takes Po's mass number as 209.", "A label such as O1 counts that element's sites, in the structure's order.", "Nearly all the compounds of Po from which the hull is built are copies of like elements' compounds, so a missing competing phase is likelier than usual.", "Polonium has no stable isotope, so this crystal is radioactive."], "caution": "Some of these results are doubtful; see the notes after them.", "structure": {"cell": {"a": 5.683, "b": 5.665, "c": 8.001, "beta": 90.5}, "sites": [["Na", "2e", 0.223, 0.25, 0.0011], ["La", "2e", 0.2471, 0.25, 0.5033], ["Mg", "2e", 0.748, 0.25, 0.7634], ["Po", "2e", 0.7404, 0.25, 0.2373], ["O", "2e", 0.6412, 0.25, 1.0012], ["O", "2e", 0.8244, 0.25, 0.4956], ["O", "4f", 0.0137, 0.0035, 0.7776], ["O", "4f", 0.4957, 0.0038, 0.3111]], "relaxed_in": "r²SCAN", "before_relaxation": {"source": "a guess, made by putting other elements into another crystal's structure, with its cell estimated from like compounds, by learned potentials and a fit to DFT's volumes", "space_group": "P2_1/m", "cell": {"a": 5.673, "b": 5.646, "c": 7.991, "beta": 90.32}, "sites": [["Na", "2e", 0.2205, 0.25, 0.0016], ["La", "2e", 0.2464, 0.25, 0.5045], ["Mg", "2e", 0.7478, 0.25, 0.7621], ["Po", "2e", 0.7392, 0.25, 0.2357], ["O", "2e", 0.6386, 0.25, 0.9986], ["O", "2e", 0.8253, 0.25, 0.4947], ["O", "4f", 0.0138, 0.0059, 0.7791], ["O", "4f", 0.4939, 0.0032, 0.3123]]}}, "values": {"formation_energy_eV_per_atom": -2.164, "energy_above_hull_meV_per_atom": 10, "cohesive_energy_eV_per_atom": 4.76, "band_gap_eV": 1.74, "gap_is_direct": false, "least_direct_gap_eV": 1.76, "density_g_per_cm3": 6.33, "volume_Å3_per_atom": 12.88, "magnetic_order": "none", "formation_energy_with_spin_orbit_eV_per_atom": -2.092, "band_gap_with_spin_orbit_eV": 1.78, "least_direct_gap_with_spin_orbit_eV": 1.8, "dimensions_of_bonding": 3, "is_polar": false, "nearest_neighbours_Å": {"Po–O": 1.97, "Mg–O": 2.0, "Na–O": 2.38, "La–O": 2.4}, "neighbours": {"Na": "7 O at 2.38 to 2.94 Å [5 more O at 3.23 to 3.31 Å]", "La": "11 O (5 at 2.40 to 2.52 and 6 at 2.86 to 3.04 Å) [1 more O at 3.28 Å]", "Mg": "6 O at 2.00 to 2.19 Å [MgO₆ octahedron, angles 82 to 100°]", "Po": "6 O at 1.97 to 2.12 Å [PoO₆ octahedron, angles 82 to 98°]", "O1": "1 Po at 1.97 Å, 1 Mg at 2.00 Å and 3 Na (1 at 2.38 and 2 at 2.94 Å)", "O2": "1 Po at 2.12 Å, 1 Mg at 2.19 Å and 3 La (1 at 2.40 and 2 at 2.86 Å)", "O3": "1 Po at 2.01 Å, 1 Mg at 2.06 Å, 2 Na at 2.55 and 2.65 Å and 2 La at 2.93 and 3.04 Å", "O4": "1 Po at 2.06 Å, 1 Mg at 2.08 Å and 2 La at 2.52 Å"}, "shortest_distances_of_other_pairs_Å": {"Na–Mg": 3.29, "Na–Po": 3.34, "La–Mg": 3.51, "La–Po": 3.51, "Mg–Po": 3.79, "Na–Na": 3.8, "Na–La": 3.99, "La–La": 3.99}, "lowest_mixture_of_other_formulas": [{"formula": "La2PoO6", "space_group": "P2_12_12_1", "share_of_atoms": 0.45, "formation_energy_eV_per_atom": -2.493, "structure_is_by_analogy": true}, {"formula": "Na4PoO5", "space_group": "P-1", "share_of_atoms": 0.25, "formation_energy_eV_per_atom": -1.5, "structure_is_by_analogy": true}, {"formula": "MgO", "space_group": "Fm-3m", "share_of_atoms": 0.15, "formation_energy_eV_per_atom": -2.973, "structure_is_from": "the Materials Project"}, {"formula": "MgPoO3", "space_group": "Pnma", "share_of_atoms": 0.125, "formation_energy_eV_per_atom": -1.849, "structure_is_by_analogy": true}, {"formula": "O2", "space_group": "C2/m", "share_of_atoms": 0.025, "formation_energy_eV_per_atom": -0.028, "structure_is_from": "the Materials Project"}], "energy_above_that_mixture_meV_per_atom": 10}, "notes_on_the_results": {"notes": ["Through its 7 O, Na shares edges with 4 Na, 2 La, 3 Mg and 3 Po, and corners with 2 Na, 4 La, 1 Mg and 1 Po. Through its 11 O, La shares faces with 2 La, 3 Mg and 3 Po, edges with 2 Na, 2 La, 1 Mg and 1 Po, and corners with 4 Na and 2 La. Through its 6 O, Mg shares faces with 3 La, edges with 3 Na and 1 La, and corners with 1 Na and 6 Po. Through its 6 O, Po shares faces with 3 La, edges with 3 Na and 1 La, and corners with 1 Na and 6 Mg.", "The formation energy is relative to bcc Na, double hcp La, hcp Mg, simple cubic Po and O₂ molecules.", "Another structure of this formula, one built by analogy with a form of NaLaMgTeO₆, in space group Cm, lies 16 meV per atom above the crystal.", "The relaxed crystal is itself among the listed phases, one built by analogy with a form of NaLaMgTeO₆.", "No moments survive from a start with parallel spins.", "The band gap is indirect, from the zone-boundary point k = (0, 0, 0.5) to Γ. The least direct gap lies at Γ. Here k is in the reciprocal axes of the conventional cell.", "Spin–orbit coupling narrows the gap in r²SCAN little, if at all. In our tests on such compounds of Pb, Bi or Po, that gap was typically 20 to 30% narrower than HSE06's, which may itself be too wide."]}, "run_times": {"relaxation_and_ground_state": ["The learned potential PET-MAD, first guess at the structure, which DFT may not use (20 atoms): 13 s on 4 vCPUs (Intel Xeon).", "Our DFT code, r²SCAN single point, 2 runs (20 atoms): 17 s (24 k-points) and 75 s (36 k-points, spin-polarised) on 4 vCPUs (Intel Xeon).", "Our DFT code, r²SCAN single point (20 atoms, 150 k-points): 16 s on 16 vCPUs (Intel Xeon).", "Our DFT code, r²SCAN relaxation (20 atoms, 36 k-points, 9 steps): 62 s on 16 vCPUs (Intel Xeon).", "Our DFT code, r²SCAN single point with band energies (20 atoms, 36 k-points, bands at 97 k-points): 16 s on 16 vCPUs (Intel Xeon).", "Our DFT code, r²SCAN single point with band energies (20 atoms, 36 k-points, bands at 10 k-points): 31 s on 4 vCPUs (Intel Xeon).", "Our DFT code, r²SCAN+SOC single point with band energies (20 atoms, 24 k-points, bands at 13 k-points): 43 s on 16 vCPUs (Intel Xeon).", "Together these used 46 vCPU-minutes."]}}